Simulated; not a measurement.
{"formula": "SrV2F6", "space_group": "P-31m", "property": "magnetic ground state among collinear orders", "method": {"name": "r²SCAN+U (U = 1 eV on V)", "program": "dft", "known_error": "On oxides and halides with a U in our tests, it told rightly whether a magnet has a net moment or is an antiferromagnet in 158 of 184, missed measured ordered moments by 0.3 μB on average, and gave an order to 10 of 11 that really have none. Its competing phases and elements may have used one too. Put on one zero, their energies agreed within 0.13 meV per atom in nine of ten, but about one magnetic run in fifty ended in another state."}, "notes": ["The moments are spins alone, and a site's is that within a sphere whose radius is about 0.4 of its atom's shortest bond.", "In our tests on five chlorides and bromides, the gap in r²SCAN with a U was up to 1.5 eV too narrow. We have tested no fluoride, whose gap may be several eV too narrow."], "caution": "Some of these results are doubtful; see the notes after them.", "values": {"magnetic_order": "antiferromagnetic", "kind_of_order_is_decided_in_this_method": true, "net_moment_μB_per_formula_unit": 0.0, "site_moments_μB": {"V": [2.27, -2.27]}, "list_of_orders": [{"order": "the ground state's order (spins opposed in all of the V–V pairs at 3.17 Å and none at 5.14 Å)", "energy_meV_per_magnetic_atom": -19.2}, {"order": "spins opposed in all of the V–V pairs at 3.17 Å and all at 5.14 Å", "energy_meV_per_magnetic_atom": -19.2}, {"order": "spins opposed in 2/3 of the V–V pairs at 3.17 Å and none at 5.14 Å", "energy_meV_per_magnetic_atom": -12.9}, {"order": "spins opposed in 2/3 of the V–V pairs at 3.17 Å and all at 5.14 Å", "energy_meV_per_magnetic_atom": -12.9}, {"order": "parallel spins", "energy_meV_per_magnetic_atom": 0}]}, "structure": {"cell": {"a": 5.397, "c": 5.287}, "sites": [["Sr", "1a", 0, 0, 0], ["V", "2d", "1/3", "2/3", 0.5], ["F", "6k", 0.3543, 0, 0.2833]], "relaxed_in": "r²SCAN+U (U = 1 eV on V)", "starting_structure": "a calculated one from the Alexandria database"}, "ground_state": {"method": "r²SCAN+U", "program": "dft", "energy_above_hull_meV_per_atom": 28}, "notes_on_the_results": {"notes": ["By their coarse meshes of k-points, the list's energies can be several meV off.", "Spins are opposed in all of the V–V pairs at 3.12 Å. The spins form alternating (100) layers, 1.6 to 3.1 Å apart.", "This is the lowest state found from nine collinear starts. The list's distances and energies, per V, are from rougher runs with fewer k-points, on the structure relaxed from parallel spins. With the two compared states relaxed and with the full k-points, this state lies 26 meV per V below parallel spins. The list leaves out further states, from −6.5 up."]}}